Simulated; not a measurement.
{"formula": "KNa4Cu3F12", "space_group": "Im-3", "property": "Bader charges", "method": {"name": "r²SCAN, with Bader's analysis of the density", "program": "our DFT code", "known_error": "In our tests on over 100 crystals, our DFT code's and VASP's mean charges of an element differed by 0.01 e in the median, and by about 0.3 e at most, in perchlorates, where our DFT code's match a calculation with all the electrons."}, "notes": ["A Bader charge is not an oxidation state: in a salt it's usually smaller, and in an alloy it also counts how the atoms share the space.", "Our own script averages the atoms' charges, and gives any maximum of the density on a bond between two like atoms of a non-metal or metalloid to those atoms.", "Electrons between the atoms, as in an electride, count as an atom's unless the density has a maximum there.", "The remaining notes are on the crystal's structure and ground state.", "Without a U, r²SCAN can turn an insulating oxide or halide with moments into a metal.", "r²SCAN can give a metal moments that are too large, or that the real one lacks, and can choose the wrong order."], "caution": "The crystal's structure or ground state is in some doubt; see the notes after the results.", "values": {"mean_charges_e": {"K": 0.91, "Na": 0.9, "Cu": 1.43, "F": -0.73}, "mean_basin_volumes_Å3": {"K": 19.5, "Na": 7.6, "Cu": 10.6, "F": 14.7}}, "structure": {"cell": {"a": 8.027}, "sites": [["K", "2a", 0, 0, 0], ["Na", "8c", 0.25, 0.25, 0.25], ["Cu", "6b", 0, 0.5, 0.5], ["F", "24g", 0, 0.1582, 0.3343]], "relaxed_in": "r²SCAN", "starting_structure": "a calculated one from the Alexandria database"}, "ground_state": {"method": "r²SCAN", "program": "our DFT code", "energy_above_hull_meV_per_atom": 52, "magnetic_order": "ferromagnetic", "kind_of_order_is_decided_in_this_method": false}, "notes_on_the_results": {"notes": ["The remaining notes are on the crystal's structure and ground state.", "The magnetic order is undecided, since the lowest states are too close to rank with confidence.", "The ground state's Fermi level lies less than 0.1 eV above a gap of about 0.8 eV, with 2 electrons between them for every 20 atoms, and less than 0.1 eV below a gap of about 1.7 eV, with 1 hole between them for every 20 atoms. A functional without exact exchange, or a high symmetry, can spread out a carrier that the real crystal traps."]}, "run_times": {"this_property": ["Our DFT code, r²SCAN single point with Bader charges (20 atoms, 432 k-points, spin-polarised): 14 s on 16 vCPUs (AMD EPYC)."]}}